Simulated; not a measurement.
{"reaction": "AsEt → As + Et", "what": "Loss of Et from ethylarsenic as a radical, in the gas", "ligands": {"Et": "ethyl"}, "about": "Each species is calculated as one uncharged molecule in vacuum, in its lowest form found, whatever its form in a real solid, liquid or vapour. Molecules are chosen to fill series, and some have never been made.", "series": ["Loss of Et from MEt as a radical, in the gas", "Loss of X from AsX as a radical, in the gas", "Loss of Et from AsEtₙ as a radical, in the gas"], "method": {"program": "The DFT code, in Gaussian basis sets, with all electrons and scalar relativity (X2C).", "structures": "Shapes, conformers and spins were searched with the learned potential OrbMol-v2. The lowest few of each spin were then relaxed in PBE0-D3(BJ), which also gave the harmonic vibrations. That used x2c-TZVPPall on C and H, and the energies' basis on other atoms.", "energies": "Single points on those structures, each with a search for lower electronic states, in x2c-TZVPPall (quadruple zeta from K on) with added diffuse functions, and with no counterpoise correction. Open shells are unrestricted, and so is a singlet where that lowers it. Each species has the spin that is lowest in ωB97M-V, which is the main method. ωB97M(2) is a double hybrid.", "CCSD(T)": "On restricted Hartree–Fock orbitals, in x2c-TZVPPall, plus MP2's change on going to x2c-QZVPPall with added diffuse functions. Hf to Hg instead have cc-pwCVTZ-PP and cc-pwCVQZ-PP, with core potentials. The valence is correlated, with any shells just under it, and the rest is frozen. It isn't extrapolated to a complete basis.", "thermal_terms": "An ideal gas at 1 bar, of rigid rotors with PBE0-D3(BJ)'s unscaled harmonic vibrations. The entropy of modes under about 100 cm⁻¹ is damped by Grimme's formula. Only one conformer counts, so entropies and free energies of floppy molecules are rough. All the methods share these terms, and the spin–orbit shift.", "charges_and_bond_orders": "Intrinsic charges and spin populations come from the DFT code's own form of intrinsic atomic orbitals, and bond orders are Wiberg–Mayer indices in similar orbitals.", "spin_orbit_coupling": "Only degenerate radicals' first-order lowering is counted, from their PBE0 orbitals, or for a free atom from the DFT code's built-in PBE atom."}, "check_against_measurements": "On 36 measured main-group bond enthalpies (nearly all to H, halogens or alkyls, and none of them to Ga or In), ωB97M-V is off by a mean of 10 kJ/mol (3.1%), and passes the marks that were set beforehand. Its changes between like molecules are 18% off, and 40 of the 40 clear ones have the right sign. The other methods' mean errors are PBE0-D3(BJ) 4.7% on 39, r²SCAN-D4 5.4% on 39, ωB97M(2) 3.3%, CCSD(T) 3.3% on 38. Cases that the two ωB97M functionals were probably fitted to don't count for those.", "check_of_the_search": "Of 139 random reactions that were searched again, with 2.5 times the effort and other random starts, 0 of 263 species and 2 of 32 saddles came out over 4 kJ/mol lower. The largest fall in a barrier was 41 kJ/mol (13%). The reaction enthalpies moved by a mean of 0.1 kJ/mol (0.04%). That leaves out 1 whose repeat hadn't ended.", "products_less_reactants": {"enthalpy_at_298_K_kJ_per_mol": {"ωB97M-V": 221.8, "PBE0-D3(BJ)": 222.9, "r²SCAN-D4": 213.0, "ωB97M(2)": 224.1, "CCSD(T)": 214.1}, "agreement": "The 5 values agree on its sign. They span 11 kJ/mol, or 5% of ωB97M-V's.", "its_parts_kJ_per_mol": {"ωB97M-V electronic energy": 230.5, "spin–orbit shift": 0.0, "PBE0-D3(BJ) zero-point energy": -13.9, "heating to 298 K": 5.2}, "PBE0-D3(BJ)_entropy_at_298_K_J_per_mol_K": 131, "ωB97M-V_Gibbs_energy_at_1_bar_kJ_per_mol": {"298 K": 183, "500 K": 156, "700 K": 129}, "D3(BJ)_dispersion's_part_of_PBE0's_value_kJ_per_mol": 6.3}, "the_broken_bond_in_PBE0-D3(BJ)": {"ligand": "Et", "distances_Å": {"As–C": 1.969}, "bond_order": 1.01, "relaxed_force_constant_N_per_m": 229, "ligand's_intrinsic_charge_e": -0.13, "ligand's_Bader_charge_e": -0.25, "electronic_energy_to_part_the_unrelaxed_fragments_kJ_per_mol": 263, "their_relaxation_afterwards_kJ_per_mol": {"the rest": 0, "the ligand": -31}}, "ceilings_on_the_rate": {"method": "A rough ceiling, as no path was searched: the equilibrium constant, times the rate at which the two products would rejoin if every collision of hard spheres 5 Å across did so, and at most kT/h. A barrier to rejoining, a change of spin or the need to line up makes the real rate lower, perhaps by powers of ten. It's the forward rate alone, in the high-pressure limit, so a small molecule at a reactor's pressure can be far slower, and a surface far faster. The rates aren't checked against measurements, and an error of 10 kJ/mol changes one 8-fold at 300 °C. The methods share their entropies, whose error can be tenfold too, and isn't in the spread.", "200 °C": {"log10_of_the_rate_per_s": {"ωB97M-V": -7.7, "PBE0-D3(BJ)": -7.8, "r²SCAN-D4": -6.7, "ωB97M(2)": -8.0, "CCSD(T)": -6.9}, "spread_across_methods_in_powers_of_ten": 1.2, "in_ωB97M-V": {"set_by": "the products' parting", "ΔH_kJ_per_mol": 223, "log10_of_the_prefactor_of_exp(−ΔH/RT)_per_s": 16.9}}, "300 °C": {"log10_of_the_rate_per_s": {"ωB97M-V": -3.5, "PBE0-D3(BJ)": -3.6, "r²SCAN-D4": -2.7, "ωB97M(2)": -3.7, "CCSD(T)": -2.8}, "spread_across_methods_in_powers_of_ten": 1.0, "in_ωB97M-V": {"set_by": "the products' parting", "ΔH_kJ_per_mol": 224, "log10_of_the_prefactor_of_exp(−ΔH/RT)_per_s": 16.9}}, "400 °C": {"log10_of_the_rate_per_s": {"ωB97M-V": -0.5, "PBE0-D3(BJ)": -0.6, "r²SCAN-D4": 0.2, "ωB97M(2)": -0.7, "CCSD(T)": 0.1}, "spread_across_methods_in_powers_of_ten": 0.9, "in_ωB97M-V": {"set_by": "the products' parting", "ΔH_kJ_per_mol": 224, "log10_of_the_prefactor_of_exp(−ΔH/RT)_per_s": 16.9}}}, "species": [{"species": "AsEt", "name": "ethylarsenic", "formula": "C2H5As", "spin": "triplet", "⟨S²⟩_in_ωB97M-V": 2.005, "spins_tried": ["singlet", "triplet"], "starts_relaxed": {"by the learned potential": 34, "by DFT, until clearly higher": 6}, "in_PBE0-D3(BJ)": {"bonds_to_the_centre": [{"ligand": "Et", "count": 1, "distances_Å": {"As–C": 1.969}, "bond_order": 1.01, "relaxed_force_constant_N_per_m": 229, "ligand's_intrinsic_charge_e": -0.13}], "centre's_charge_e": {"intrinsic": 0.13, "Bader": 0.26}, "centre's_intrinsic_spin_population": 1.99, "dipole_moment_D": 1.25, "highest_filled_level_eV": -6.29, "orbital_gap_eV": 3.92, "zero_point_energy_kJ_per_mol": 169.7, "entropy_at_298_K_J_per_mol_K": 298, "strongest_harmonic_infrared_bands_[cm⁻¹,km/mol]": [[555, 13], [1491, 13], [3042, 44], [3109, 19], [3126, 22]], "atoms_Å": "As 0.000 0.000 0.000; C -1.161 0.816 -2.554; C 0.120 0.263 -1.948; H -2.004 0.146 -2.381; H -1.418 1.786 -2.125; H -1.057 0.948 -3.635; H 0.963 0.934 -2.133; H 0.379 -0.703 -2.390"}}, {"species": "As", "name": "arsenic atom", "formula": "As", "spin": "quartet", "⟨S²⟩_in_ωB97M-V": 3.751, "spins_tried": ["doublet", "quartet"], "electronic_energies_of_other_low_spins_over_this_one_kJ_per_mol": {"broken-symmetry doublet (a mixture of spins, with ⟨S²⟩ = 1.76 in ωB97M-V)": {"ωB97M-V": 64.2, "PBE0-D3(BJ)": 66.3, "r²SCAN-D4": 58.6, "ωB97M(2)": 74.6}}, "in_PBE0-D3(BJ)": {"centre's_intrinsic_spin_population": 3.0, "dipole_moment_D": 0.0, "highest_filled_level_eV": -7.09, "orbital_gap_eV": 4.52, "zero_point_energy_kJ_per_mol": 0.0, "entropy_at_298_K_J_per_mol_K": 174, "atoms_Å": "As 0.000 0.000 0.000"}}, {"species": "Et", "name": "ethyl radical", "formula": "C2H5", "smiles": "[CH2]C", "spin": "doublet", "⟨S²⟩_in_ωB97M-V": 0.753}], "run_times": ["search over shapes, conformers and spins, with the learned potential OrbMol-v2, 2 runs (7 to 8 atoms): 14 to 31 s each on 4 vCPUs (AMD EPYC, Intel Xeon).", "PBE0-D3(BJ) relaxations and vibrations, in the DFT code, 3 runs (1 to 8 atoms): 20 to 199 s each on 4 vCPUs (AMD EPYC).", "single points in four functionals, with PBE0's charges and bond orders, in the DFT code, 4 runs (1 to 8 atoms): 11 to 53 s each on 4 vCPUs (AMD EPYC).", "CCSD(T) in a triple-zeta basis, and MP2 in a quadruple-zeta one, in the DFT code (8 atoms): 51 s on 8 vCPUs (AMD EPYC).", "CCSD(T) in a triple-zeta basis, and MP2 in a quadruple-zeta one, in the DFT code, 2 runs (1 to 7 atoms): 6 to 9 s each on 4 vCPUs (AMD EPYC).", "PBE0-D3(BJ) single points of the two unrelaxed fragments, in the DFT code (1 atoms): 5 s on 4 vCPUs (AMD EPYC)."]}